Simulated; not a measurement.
{"formula": "Sc2V2O7", "space_group": "C2/m", "property": "electric field gradients and quadrupole couplings", "method": {"name": "r²SCAN+U (U = 1 eV on V)", "program": "dft", "known_error": "In our tests on 74 crystals, none a known magnet or with a U, 83 quadrupole couplings lay typically 10% from the measured ones, but small ones can be far off, and in four salts with nearly degenerate d orbitals Fe's Mössbauer splittings were mostly 1.6 to 3 times too large."}, "notes": ["The gradients are for atoms at rest. Vzz is the tensor's principal value of largest size. A coupling is the size of eQVzz/h, for the isotope's tabulated quadrupole moment Q (Stone, IAEA, INDC(NDS)-0833, 2021). A site's number counts its element's sites in the structure's order.", "The gradients are those of the magnetic state, whose order, uneven filling of the orbitals or slight distortion can give a site a gradient or an asymmetry that the structure's symmetry forbids. Where it makes a site's atoms differ, the largest is given. An NQR line leaves out the hyperfine field of that order, which would split it.", "The remaining notes are on the crystal's structure and ground state.", "r²SCAN+U can choose the wrong magnetic order, or give one to a crystal that really has none.", "A U can give moments to a compound with one d electron that really has none, as it does the metal SrVO₃, and VO₂, whose ions really pair."], "caution": "Some of these results are doubtful; see the notes after them.", "values": {"sites": {"Sc": {"Vzz_1e21_V_per_m2": -2.13, "asymmetry": 0.85, "isotope": "45Sc", "quadrupole_coupling_size_MHz": 11.3, "highest_NQR_line_MHz": 2.24}, "V": {"Vzz_1e21_V_per_m2": -5.31, "asymmetry": 0.13, "Vzz_axis": "towards a neighbouring O", "isotope": "51V", "quadrupole_coupling_size_MHz": 6.68, "highest_NQR_line_MHz": 1.43}, "O1": {"Vzz_1e21_V_per_m2": 0.45, "asymmetry": 0.54, "isotope": "17O", "quadrupole_coupling_size_MHz": 0.28, "highest_NQR_line_MHz": 0.08}, "O2": {"Vzz_1e21_V_per_m2": 2.55, "asymmetry": 0.78, "isotope": "17O", "quadrupole_coupling_size_MHz": 1.58, "highest_NQR_line_MHz": 0.432}, "O3": {"Vzz_1e21_V_per_m2": -2.98, "asymmetry": 0.74, "isotope": "17O", "quadrupole_coupling_size_MHz": 1.84, "highest_NQR_line_MHz": 0.509}}}, "structure": {"cell": {"a": 6.251, "b": 8.918, "c": 5.099, "beta": 99.93}, "sites": [["Sc", "4g", 0, 0.3134, 0], ["V", "4i", 0.2525, 0, 0.3956], ["O", "2c", 0, 0, 0.5], ["O", "4i", 0.4285, 0, 0.7293], ["O", "8j", 0.2264, 0.1702, 0.2018]], "relaxed_in": "r²SCAN+U (U = 1 eV on V)", "starting_structure": "a calculated one from the Materials Project"}, "ground_state": {"method": "r²SCAN+U", "program": "dft", "energy_above_hull_meV_per_atom": 18, "magnetic_order": "ferromagnetic", "kind_of_order_is_decided_in_this_method": false}, "notes_on_the_results": {"notes": ["By Löwdin's projections, V's d orbitals hold 3.25 electrons, and dxy + dx²−y² − (dxz + dyz)/2 − dz² is −0.29, with z along the axis of Vzz. These counts move charge from anions to cations, so they compare only between sites with like neighbours, and to about 0.03 electron. A positive imbalance makes Vzz more positive, but uneven p orbitals, which aren't counted, often outweigh it.", "Where the asymmetry is near 1, Vzz's sign and axis say little.", "The remaining notes are on the crystal's structure and ground state.", "Learned potentials relaxed some other structures of this formula and put them higher, and DFT didn't calculate them, so one may still be lower.", "The magnetic order is undecided, since the lowest states are too close to rank with confidence."]}, "run_times": {"this_property": ["r²SCAN+U single point with electric field gradients (11 atoms, 288 k-points, spin-polarised): 19 s on 16 vCPUs (AMD EPYC).", "r²SCAN+U single point (11 atoms, 288 k-points, spin-polarised): 12 s on 16 vCPUs (AMD EPYC).", "Together these used 8.3 vCPU-minutes."]}}